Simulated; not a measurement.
{"formula": "CsFe2SnBr8", "space_group": "P1", "property": "magnetic ground state among collinear orders", "method": {"name": "r²SCAN+U+rVV10 (U = 2.5 eV on Fe)", "program": "dft", "known_error": "On oxides and halides with a U in our tests, it told rightly whether a magnet has a net moment or is an antiferromagnet in 158 of 184, missed measured ordered moments by 0.3 μB on average, and gave an order to 10 of 11 that really have none. Its competing phases and elements may have used any of our builds. Put on one zero, their energies agreed within 0.13 meV per atom in nine of ten, but about one magnetic run in fifty ended in another state."}, "notes": ["The moments are spins alone, and a site's is that within a sphere whose radius is about 0.4 of its atom's shortest bond.", "A label such as Fe1 counts that element's sites, in the structure's order.", "The values with spin–orbit coupling rest on a further run, with no atom moved and the spins started along c. All the others leave it out.", "In our tests on five chlorides and bromides, the gap in r²SCAN with a U was up to 1.5 eV too narrow.", "With a U, an order of the d orbitals can distort a crystal far more than it really does."], "caution": "Some of these results are doubtful; see the notes after them.", "values": {"magnetic_order": "antiferromagnetic", "kind_of_order_is_decided_in_this_method": true, "net_moment_μB_per_formula_unit": 0.0, "site_moments_μB": {"Fe1": [3.51, -3.51], "Fe2": [3.86, -3.86], "Br3": [0.05, -0.05], "Br6": [0.14, -0.14], "Br4": [0.12, -0.12], "Br1": [0.12, -0.12], "Br7": [0.12, -0.12]}, "with_spin_orbit": {"sizes_of_spin_moments_μB": {"Fe": {"from": 3.51, "to": 3.86}}}, "without_it_on_the_same_k_points": {"sizes_of_spin_moments_μB": {"Fe": {"from": 3.51, "to": 3.86}}}, "list_of_orders": [{"order": "the ground state's order (spins opposed in none of the Fe1–Fe2 pairs at 6.08 Å, none at 6.13 Å and all at 6.19 Å)", "energy_meV_per_magnetic_atom": -4.4}, {"order": "spins opposed in all of the Fe1–Fe2 pairs at 6.08 Å, all at 6.13 Å and none at 6.19 Å", "energy_meV_per_magnetic_atom": -4.3}, {"order": "spins opposed in none of the Fe1–Fe2 pairs at 6.08 Å, all at 6.13 Å and none at 6.19 Å", "energy_meV_per_magnetic_atom": -4.2}, {"order": "spins opposed in all of the Fe1–Fe2 pairs at 6.08 Å, none at 6.13 Å and all at 6.19 Å", "energy_meV_per_magnetic_atom": -4.2}, {"order": "parallel spins", "energy_meV_per_magnetic_atom": 0}]}, "structure": {"cell": {"a": 6.857, "b": 6.861, "c": 10.5, "alpha": 89.89, "beta": 71.19, "gamma": 60.15}, "sites": [["Cs", "1a", 0, 0, 0], ["Fe", "1a", 0.4964, 0.2465, 0.7657], ["Fe", "1a", 0.5012, 0.7487, 0.2455], ["Sn", "1a", 0.9945, 0.502, 0.5185], ["Br", "1a", 0.1044, 0.8178, 0.3277], ["Br", "1a", 0.2183, 0.5705, 0.6796], ["Br", "1a", 0.3167, 0.3411, 0.0097], ["Br", "1a", 0.4916, 0.0769, 0.3235], ["Br", "1a", 0.5381, 0.8895, 0.6729], ["Br", "1a", 0.6558, 0.6715, 0.0061], ["Br", "1a", 0.7503, 0.4332, 0.3259], ["Br", "1a", 0.8979, 0.2083, 0.6804]], "relaxed_in": "r²SCAN+U+rVV10 (U = 2.5 eV on Fe)", "starting_structure": "a calculated one from the Alexandria database"}, "ground_state": {"method": "r²SCAN+U+rVV10", "program": "dft", "energy_above_hull_meV_per_atom": 101}, "notes_on_the_results": {"notes": ["By their coarse meshes of k-points, the list's energies can be several meV off.", "The crystal's relaxation began in space group R-3 with 12 atoms in the primitive cell, and didn't keep that symmetry.", "Spins are parallel out to 6.13 Å, and opposed in all of the Fe1–Fe2 pairs at 6.19 Å and in half at 6.43 Å. The spins form alternating (100) layers, 5.5 Å apart. With its spins parallel, the net moment is 9.00 μB per formula unit, which counts the spin outside the spheres too.", "This is the lowest state found from 17 collinear starts. The list's distances and energies, per Fe, are from rougher runs with fewer k-points, on the structure relaxed from parallel spins. With the two compared states relaxed and with the full k-points, this state lies 4.6 meV per Fe below parallel spins. The list leaves out further states, from −3.8 up.", "The electrons with a U may settle in several states, and this is the lowest that a search found in this cell. The orbitals with a U have less symmetry than the starting structure, and the atoms were free to follow. A run that starts from free atoms' orbitals, with high parallel spins, ends instead in a metal. That lies 38 meV per atom above the lowest state that a search of the orbitals finds, with both on a starting guess that a learned potential had relaxed and DFT hadn't."]}}